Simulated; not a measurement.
{"formula": "ZnGa2O4", "space_group": "Imma", "property": "point defect", "of": {"defect": "N on O's site", "site": ["O", "8i", 0.2352, 0.25, 0.9979]}, "method": {"name": "HSE06 supercell at one k-point, with the atoms held where r²SCAN left them after a search in PBEsol, and corrected for its size", "program": "VASP 6.6.1, with our DFT code for the band gap and the permittivities, and pydefect 0.10.1 for the correction"}, "notes": ["Charges from +1 to −1 were calculated, in a supercell of 84 atoms whose images lie 10.2 Å apart. There, at one mean-value k-point, away from Γ, VASP relaxed nine defect structures with PBEsol, and then, with r²SCAN, the best at each charge that the defect held. A relaxation stops, often at its first step in the second functional, once it is predicted to gain under 4 meV more in the first or 8 meV in the second, and that gain is counted. One that runs out of steps may have up to 50 meV left. The size correction (after Kumagai and Oba) uses a static permittivity of 10.8 to 11.9 by axis. Of two sites it is on the one that is lowest at a charge of −1, by 0.28 eV in PBEsol. Its other charges were started only there, and on another site its levels may differ.", "Only the nearest neighbours are listed, so longer bonds may be left out.", "The remaining notes are on the crystal's structure and ground state.", "The gap of an oxide of Zn, Cd, In or tetravalent Sn in r²SCAN is often half the real one."], "caution": "Some of these results are doubtful; see the notes after them.", "structure": {"cell": {"a": 5.811, "b": 5.934, "c": 8.328}, "sites": [["Zn", "4c", 0.25, 0.25, 0.25], ["Ga", "4a", 0, 0, 0], ["Ga", "4e", 0, 0.25, 0.6347], ["O", "8h", 0, 0.005, 0.2354], ["O", "8i", 0.2352, 0.25, 0.9979]], "relaxed_in": "r²SCAN", "starting_structure": "a guess, made by putting other elements into another crystal's structure, and relaxing or resizing it with learned potentials"}, "values": {"host_band_gap_eV": 3.36, "stable_charges": [0, -1], "transition_levels": [{"charges": "0/-1", "above_valence_band_eV": 1.63, "below_conduction_band_eV": 1.74}]}, "ground_state": {"method": "r²SCAN", "program": "our DFT code", "energy_above_hull_meV_per_atom": 57, "magnetic_order": "none"}, "notes_on_the_results": {"notes": ["VASP then ran HSE06 on two of the defect's structures and on the perfect cell, with the atoms held. Those are the states that were stable in r²SCAN or might become so, and the hybrid hasn't tested any other charge. The valence-band top is the perfect cell's highest level, moved by r²SCAN's step from its k-point to the true top, and the gap of 3.4 eV is HSE06's by our DFT code.", "As the Fermi level rises through the gap, the defect's charge goes from 0 to −1. (0/−1) lies 1.63 eV above the valence-band top and 1.74 eV below the conduction-band bottom. No positive state was found to be stable in the gap.", "Counting from the valence-band top, the study from r²SCAN's energies, in the same gap, has (0/−1) at 1.81 eV.", "At a charge of −1, it has 3 Ga at 1.86 to 1.95 Å and 1 Zn at 1.99 Å, where O had 3 Ga at 1.89 to 2.02 Å and 1 Zn at 2.10 Å. At a charge of 0, with one unpaired electron and 63% of the atoms' spin on one N, it has 3 Ga at 1.92 to 2.00 Å and 1 Zn at 2.10 Å, where O had 3 Ga at 1.89 to 2.02 Å and 1 Zn at 2.10 Å.", "HSE06 often makes so wide a gap too narrow, by a few tenths of an eV or, in the widest, by over 2 eV, so levels may lie further from one edge or both than is given, and one just inside the true gap may be missed.", "The remaining notes are on the crystal's structure and ground state.", "The crystal lies 57 meV per atom above another structure of this formula, one from the Materials Project in space group Fd-3m."], "on_the_method": {"known_error": "Only two deep acceptors' levels were checked, which were 0.06 and 0.13 eV deeper than measured."}}, "run_times": {"this_property": ["Our DFT code, r²SCAN single point (14 atoms, 4×4×4 k-mesh): 8 s on 4 vCPUs (AMD EPYC).", "Our DFT code, HSE06 single point (14 atoms, 4×4×4 k-mesh): 16 s on 16 vCPUs (AMD EPYC).", "Our DFT code, r²SCAN single point with band energies (14 atoms, 5×5×5 k-mesh, bands at 4 k-points): 12 s on 4 vCPUs (AMD EPYC).", "Our DFT code, r²SCAN DFPT Γ-point phonons, permittivity and Born charges with their ground state (14 atoms, 5×5×5 k-mesh, further k-points of its own for the field's response): 43 s on 16 vCPUs (AMD EPYC).", "pydefect, finite-size charge corrections, 10 runs: 2 to 3 s each on 4 vCPUs, summing to 21 s.", "Its runs, timed or not, include those on the perfect crystal, and the semilocal search for the defect's structures."]}}